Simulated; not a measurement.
{"series": "on bare Rh(111): MCl₃ dissociates at its bond to Cl", "what_changes": "the central atom M", "about": "These values are gathered from the members' own records, and the series may have further members that aren't given here. A pair of members is compared in the methods that have both. The methods disagree on it if two put it in opposite orders, each by more than any stated margin, and it's otherwise too close to tell if one is within that margin. Signs are counted likewise. A percentage is null where the mean size is within the margin. Agreement between methods doesn't show that they're right.", "quantities": [{"quantity": "the barrier from the lowest earlier minimum on the surface to the saddle, in eV", "methods_and_checks": ["Plane-wave PAW DFT on slabs in the DFT code, with no zero-point terms. A learned potential proposed the structures, r²SCAN+rVV10 converged them, and any other method is a single point on those. This sort of step missed our check against measurements. Against 10 barriers from the gas to the dissociation of H₂, CH₄ and NH₃ on elemental metals, derived from experiments, r²SCAN+rVV10 was off by 0.34 eV on average (55% of their mean size), and too low in 9. Of 24 differences over 0.3 eV between those cases, r²SCAN+rVV10 had the right sign in 24, and was off by 0.26 eV (35%) on average. Most of the references are for a rigid face, where ours relaxes. That of H₂ on Ru is on the way in from the gas, where ours is a later saddle. No precursor was checked. RPBE has no dispersion term, so can put a state that dispersion binds, as it does a large adsorbed molecule, far too high. The methods' agreement is therefore also counted without it."], "members": [{"member": "Al (monomer)", "note": "Its own record lists a doubt.", "r²SCAN+rVV10": 0.09, "rev-vdW-DF2": 0.09, "RPBE": 0.16}, {"member": "B", "note": "Its own record lists a doubt.", "r²SCAN+rVV10": 0.09, "rev-vdW-DF2": 0.07, "RPBE": 0.03}], "agreement": {"margin": 0.03, "all methods but RPBE": {"on_each_member's_sign": {"agree": 2, "disagree": 0}, "on_each_pair's_order": {"agree": 0, "disagree": 0, "too_close_to_tell": 1}}, "all methods": {"on_each_member's_sign": {"agree": 1, "disagree": 0, "too_close_to_tell": 1}, "on_each_pair's_order": {"agree": 0, "disagree": 0, "too_close_to_tell": 1}}, "rev-vdW-DF2 against r²SCAN+rVV10": {"on_each_member's_sign": {"agree": 2, "disagree": 0}, "on_each_pair's_order": {"agree": 0, "disagree": 0, "too_close_to_tell": 1}, "mean_difference": -0.01, "mean_absolute_difference_as_percent_of_the_mean_size": 11.1, "mean_absolute_difference_in_changes_between_members_as_percent_of_their_mean_size": null}, "RPBE against r²SCAN+rVV10": {"on_each_member's_sign": {"agree": 1, "disagree": 0, "too_close_to_tell": 1}, "on_each_pair's_order": {"agree": 0, "disagree": 0, "too_close_to_tell": 1}, "mean_difference": 0.005, "mean_absolute_difference_as_percent_of_the_mean_size": 72.2, "mean_absolute_difference_in_changes_between_members_as_percent_of_their_mean_size": null}}}, {"quantity": "the largest rise on the whole way from the reactants to the products, any desorption included, in eV", "methods_and_checks": ["Plane-wave PAW DFT on slabs in the DFT code, with no zero-point terms. A learned potential proposed the structures, r²SCAN+rVV10 converged them, and any other method is a single point on those. This sort of step missed our check against measurements. Against 10 barriers from the gas to the dissociation of H₂, CH₄ and NH₃ on elemental metals, derived from experiments, r²SCAN+rVV10 was off by 0.34 eV on average (55% of their mean size), and too low in 9. Of 24 differences over 0.3 eV between those cases, r²SCAN+rVV10 had the right sign in 24, and was off by 0.26 eV (35%) on average. Most of the references are for a rigid face, where ours relaxes. That of H₂ on Ru is on the way in from the gas, where ours is a later saddle. No precursor was checked. RPBE has no dispersion term, so can put a state that dispersion binds, as it does a large adsorbed molecule, far too high. The methods' agreement is therefore also counted without it."], "members": [{"member": "Al (monomer)", "note": "Its own record lists a doubt.", "r²SCAN+rVV10": 0.09, "rev-vdW-DF2": 0.09, "RPBE": 0.16}, {"member": "B", "note": "Its own record lists a doubt.", "r²SCAN+rVV10": 0.09, "rev-vdW-DF2": 0.07, "RPBE": 0.03}], "agreement": {"margin": 0.03, "all methods but RPBE": {"on_each_member's_sign": {"agree": 2, "disagree": 0}, "on_each_pair's_order": {"agree": 0, "disagree": 0, "too_close_to_tell": 1}}, "all methods": {"on_each_member's_sign": {"agree": 1, "disagree": 0, "too_close_to_tell": 1}, "on_each_pair's_order": {"agree": 0, "disagree": 0, "too_close_to_tell": 1}}, "rev-vdW-DF2 against r²SCAN+rVV10": {"on_each_member's_sign": {"agree": 2, "disagree": 0}, "on_each_pair's_order": {"agree": 0, "disagree": 0, "too_close_to_tell": 1}, "mean_difference": -0.01, "mean_absolute_difference_as_percent_of_the_mean_size": 11.1, "mean_absolute_difference_in_changes_between_members_as_percent_of_their_mean_size": null}, "RPBE against r²SCAN+rVV10": {"on_each_member's_sign": {"agree": 1, "disagree": 0, "too_close_to_tell": 1}, "on_each_pair's_order": {"agree": 0, "disagree": 0, "too_close_to_tell": 1}, "mean_difference": 0.005, "mean_absolute_difference_as_percent_of_the_mean_size": 72.2, "mean_absolute_difference_in_changes_between_members_as_percent_of_their_mean_size": null}}}, {"quantity": "the saddle's energy from the gas, in eV", "methods_and_checks": ["Plane-wave PAW DFT on slabs in the DFT code, with no zero-point terms. A learned potential proposed the structures, r²SCAN+rVV10 converged them, and any other method is a single point on those. This sort of step missed our check against measurements. Against 10 barriers from the gas to the dissociation of H₂, CH₄ and NH₃ on elemental metals, derived from experiments, r²SCAN+rVV10 was off by 0.34 eV on average (55% of their mean size), and too low in 9. Of 24 differences over 0.3 eV between those cases, r²SCAN+rVV10 had the right sign in 24, and was off by 0.26 eV (35%) on average. Most of the references are for a rigid face, where ours relaxes. That of H₂ on Ru is on the way in from the gas, where ours is a later saddle. No precursor was checked. RPBE has no dispersion term, so can put a state that dispersion binds, as it does a large adsorbed molecule, far too high. The methods' agreement is therefore also counted without it."], "members": [{"member": "Al (monomer)", "note": "Its own record lists a doubt.", "r²SCAN+rVV10": -2.41, "rev-vdW-DF2": -2.02, "RPBE": -0.74}, {"member": "B", "note": "Its own record lists a doubt.", "r²SCAN+rVV10": -1.65, "rev-vdW-DF2": -1.32, "RPBE": 0.02}], "agreement": {"margin": 0.03, "all methods but RPBE": {"on_each_member's_sign": {"agree": 2, "disagree": 0}, "on_each_pair's_order": {"agree": 1, "disagree": 0}}, "all methods": {"on_each_member's_sign": {"agree": 1, "disagree": 0, "too_close_to_tell": 1}, "on_each_pair's_order": {"agree": 1, "disagree": 0}}, "rev-vdW-DF2 against r²SCAN+rVV10": {"on_each_member's_sign": {"agree": 2, "disagree": 0}, "on_each_pair's_order": {"agree": 1, "disagree": 0}, "mean_difference": 0.36, "mean_absolute_difference_as_percent_of_the_mean_size": 17.7, "mean_absolute_difference_in_changes_between_members_as_percent_of_their_mean_size": 7.9}, "RPBE against r²SCAN+rVV10": {"on_each_member's_sign": {"agree": 1, "disagree": 0, "too_close_to_tell": 1}, "on_each_pair's_order": {"agree": 1, "disagree": 0}, "mean_difference": 1.67, "mean_absolute_difference_as_percent_of_the_mean_size": 82.3, "mean_absolute_difference_in_changes_between_members_as_percent_of_their_mean_size": 0.0}}}, {"quantity": "the adsorption energy, in eV", "methods_and_checks": ["Plane-wave PAW DFT on slabs in the DFT code, with no zero-point terms. A learned potential proposed the structures, r²SCAN+rVV10 converged them, and any other method is a single point on those. This sort of step missed our check against measurements. Against 10 barriers from the gas to the dissociation of H₂, CH₄ and NH₃ on elemental metals, derived from experiments, r²SCAN+rVV10 was off by 0.34 eV on average (55% of their mean size), and too low in 9. Of 24 differences over 0.3 eV between those cases, r²SCAN+rVV10 had the right sign in 24, and was off by 0.26 eV (35%) on average. Most of the references are for a rigid face, where ours relaxes. That of H₂ on Ru is on the way in from the gas, where ours is a later saddle. No precursor was checked. RPBE has no dispersion term, so can put a state that dispersion binds, as it does a large adsorbed molecule, far too high. The methods' agreement is therefore also counted without it."], "members": [{"member": "Al (monomer)", "note": "Its own record lists a doubt.", "r²SCAN+rVV10": -2.5, "rev-vdW-DF2": -2.1, "RPBE": -0.89}, {"member": "B", "note": "Its own record lists a doubt.", "r²SCAN+rVV10": -1.74, "rev-vdW-DF2": -1.4, "RPBE": -0.01}], "agreement": {"margin": 0.03, "all methods but RPBE": {"on_each_member's_sign": {"agree": 2, "disagree": 0}, "on_each_pair's_order": {"agree": 1, "disagree": 0}}, "all methods": {"on_each_member's_sign": {"agree": 1, "disagree": 0, "too_close_to_tell": 1}, "on_each_pair's_order": {"agree": 1, "disagree": 0}}, "rev-vdW-DF2 against r²SCAN+rVV10": {"on_each_member's_sign": {"agree": 2, "disagree": 0}, "on_each_pair's_order": {"agree": 1, "disagree": 0}, "mean_difference": 0.37, "mean_absolute_difference_as_percent_of_the_mean_size": 17.5, "mean_absolute_difference_in_changes_between_members_as_percent_of_their_mean_size": 7.9}, "RPBE against r²SCAN+rVV10": {"on_each_member's_sign": {"agree": 1, "disagree": 0, "too_close_to_tell": 1}, "on_each_pair's_order": {"agree": 1, "disagree": 0}, "mean_difference": 1.67, "mean_absolute_difference_as_percent_of_the_mean_size": 78.8, "mean_absolute_difference_in_changes_between_members_as_percent_of_their_mean_size": 15.8}}}, {"quantity": "the reaction energy, in eV", "methods_and_checks": ["Plane-wave PAW DFT on slabs in the DFT code, with no zero-point terms. A learned potential proposed the structures, r²SCAN+rVV10 converged them, and any other method is a single point on those. This sort of step missed our check against measurements. Against 10 barriers from the gas to the dissociation of H₂, CH₄ and NH₃ on elemental metals, derived from experiments, r²SCAN+rVV10 was off by 0.34 eV on average (55% of their mean size), and too low in 9. Of 24 differences over 0.3 eV between those cases, r²SCAN+rVV10 had the right sign in 24, and was off by 0.26 eV (35%) on average. Most of the references are for a rigid face, where ours relaxes. That of H₂ on Ru is on the way in from the gas, where ours is a later saddle. No precursor was checked. RPBE has no dispersion term, so can put a state that dispersion binds, as it does a large adsorbed molecule, far too high. The methods' agreement is therefore also counted without it."], "members": [{"member": "Al (monomer)", "note": "Its own record lists a doubt.", "r²SCAN+rVV10": -2.71, "rev-vdW-DF2": -2.34, "RPBE": -0.99}, {"member": "B", "note": "Its own record lists a doubt.", "r²SCAN+rVV10": -2.56, "rev-vdW-DF2": -2.14, "RPBE": -0.69}], "agreement": {"margin": 0.03, "all methods but RPBE": {"on_each_member's_sign": {"agree": 2, "disagree": 0}, "on_each_pair's_order": {"agree": 1, "disagree": 0}}, "all methods": {"on_each_member's_sign": {"agree": 2, "disagree": 0}, "on_each_pair's_order": {"agree": 1, "disagree": 0}}, "rev-vdW-DF2 against r²SCAN+rVV10": {"on_each_member's_sign": {"agree": 2, "disagree": 0}, "on_each_pair's_order": {"agree": 1, "disagree": 0}, "mean_difference": 0.395, "mean_absolute_difference_as_percent_of_the_mean_size": 15.0, "mean_absolute_difference_in_changes_between_members_as_percent_of_their_mean_size": 33.3}, "RPBE against r²SCAN+rVV10": {"on_each_member's_sign": {"agree": 2, "disagree": 0}, "on_each_pair's_order": {"agree": 1, "disagree": 0}, "mean_difference": 1.79, "mean_absolute_difference_as_percent_of_the_mean_size": 68.1, "mean_absolute_difference_in_changes_between_members_as_percent_of_their_mean_size": 100.0}}}]}